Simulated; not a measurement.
{"subject": "a clean grain boundary", "material": "Al (fcc)", "boundary": "Σ59 (553)[1-10] symmetric tilt boundary", "method": "Plane-wave PAW DFT in our DFT code, at 0 K, without vibrations or spin–orbit coupling. The cell is a periodic bicrystal of 52 atoms, with two equivalent boundaries about 14 Å apart. r²SCAN relaxed its atoms (to 0.01 eV/Å, from a shaken start in place of the program's test for saddles) and its third vector, with the other two held at r²SCAN's bulk lattice. The boundary's energy is the bicrystal's excess over the perfect crystal, on the same k-points in the plane. The work of separation is the energy to part one boundary into two faces in the same repeat, so it has no plastic work and no larger reconstruction. The faces are as the cut leaves them, and may keep part of the boundary. r²SCAN relaxed the faces on a coarser mesh, and their energy is on the bicrystal's. The values in PBEsol and RPBE are single points on r²SCAN's structures, scaled evenly to each method's own bulk volume. The bicrystal's mesh has 192 k-points, a Gaussian smearing of 0.15 eV is extrapolated to none, and the smooth cutoff's middle is 450 eV in r²SCAN, 450 eV in PBEsol and 450 eV in RPBE. The search for lower electronic states was on for these energies.", "search": "Potentials only proposed the structures. 1,608 trials, many with annealing, varied the grains' slide and the boundary's number of atoms, in repeats of up to 2 coincidence cells. Most ran on the learned potential NEP89, and the learned potential PET-MAD ranked the best. The first two searches, which were independent, ended on the same energy. r²SCAN relaxed 6 candidates, and this is the lowest that ended soundly, or the simplest within 0.003 J/m² plus 0.7% of it. The cut is the weakest that the potential found among 26 flat and wavy ones.", "lab_check": "This sort missed its lab check, of clean boundaries in metals. The median of three of our higher-energy boundaries stood for a polycrystal. The energies were measured hot, and ours are at 0 K. Works of separation are unchecked.", "our_tests": "These are of samples from all our crystals. Of 62 boundaries searched again, about three times as long and from other seeds, 4 fell by 3 to 5% in energy and no other by over 1%. In 30, grains 1.7 times as thick changed the energy by 1.3% on average (at most 6.5%), and the excess volume by 0.03 Å (10% of its mean). Relaxing 13 again, with no symmetry and the program's own tolerances and test for saddles, left 12 within 0.5%, while one grain of the other transformed. On six, VASP's r²SCAN was within 3% of our DFT code's in the work of separation, and in the energy within 4%, or 0.003 J/m² for a twin of 0.02.", "geometry": {"relation": "The upper grain is the lower one turned by 180° about the boundary's normal.", "disorientation_deg": 46.0, "lower_grain's_directions": {"x": "[1-10]", "y": "[3 3 -10]"}, "r²SCAN_lattice_constants_A": [3.995, 3.995, 3.995], "in_series": ["symmetric tilt about [1-10], at 134.0° (the tilt angle, which is 0° on (001))"]}, "boundary_energy_J_m2": {"r²SCAN": 0.596, "PBEsol": 0.516, "RPBE": 0.452}, "work_of_separation_J_m2": {"r²SCAN": 1.49, "PBEsol": 1.65, "RPBE": 1.23}, "agreement": "The methods agree on the sign of the boundary's energy, and span 24% of r²SCAN's value. The methods agree on the sign of the work of separation, and span 28% of r²SCAN's value.", "r²SCAN_form": {"about": "A bond joins atoms within 3.41 Å. An atom is disturbed if its nearest shells, of twelve or more atoms, lie, as a root mean square, over a tenth of the shortest bond from their places in either grain. A hole's radius is the distance from its middle to the nearest nucleus. Counts are for one boundary.", "excess_volume_A3_per_A2": 0.36, "repeat_in_coincidence_cells": 1, "repeat's_area_A2": 30.6, "the_boundary's_plane_is": "no mirror or glide plane", "disturbed_atoms_per_nm2": 32.6, "net_bonds_missing_per_nm2": 16.3, "bonds_cut_in_separation_per_nm2": 32.6, "shortest_distances_A": {"bicrystal": {"Al–Al": 2.66}, "bulk": {"Al–Al": 2.82}}, "roomiest_hole's_radius_A": {"bicrystal": 2.3, "bulk": 2.0}}, "r²SCAN_sites": {"about": "The 11 most disturbed of the boundary's unlike sites, and then the bulk's.", "columns": ["element", "height_over_the_boundary_A", "in_each_repeat", "bonds", "shortest_bond_A", "mean_bond_A", "voronoi_volume_A3"], "rows": [["Al", -0.71, 1, 10, 2.66, 2.74, 16.0], ["Al", 1.78, 1, 11, 2.8, 2.88, 18.0], ["Al", 1.56, 1, 12, 2.71, 2.82, 15.8], ["Al", -1.87, 1, 12, 2.8, 2.9, 17.4], ["Al", 0.49, 1, 10, 2.67, 2.79, 17.1], ["Al", -1.49, 1, 10, 2.67, 2.81, 17.6], ["Al", 1.01, 1, 11, 2.66, 2.85, 17.3], ["Al", -0.76, 1, 12, 2.8, 2.9, 17.5], ["Al", -2.62, 1, 11, 2.72, 2.81, 16.5], ["Al", 2.48, 1, 11, 2.77, 2.82, 16.9], ["Al", -3.1, 1, 12, 2.66, 2.84, 16.2], ["Al", "bulk", null, 12, 2.82, 2.82, 15.9]]}, "r²SCAN_other_forms": [{"repeat_in_coincidence_cells": 2, "boundary_energy_J_m2": 0.669, "excess_volume_A3_per_A2": 0.44}, {"repeat_in_coincidence_cells": 1, "boundary_energy_J_m2": 0.677, "excess_volume_A3_per_A2": 0.42}], "r²SCAN_structure": {"about": "The relaxed bicrystal, in Cartesian Å. One boundary lies at z = 13.89, and the other at about 0.", "cell": [[2.825, 0.0, 0.0], [1.412, 10.848, 0.0], [0.0, 0.0, 27.773]], "atoms": ["Al 3.53 5.91 0.49", "Al 2.12 8.23 1.01", "Al 3.53 10.69 1.56", "Al 0.71 2.28 1.78", "Al 2.12 4.59 2.48", "Al 3.53 6.99 3.09", "Al 2.12 9.38 3.60", "Al 2.12 0.98 4.04", "Al 0.71 3.32 4.56", "Al 2.12 5.70 5.12", "Al 3.53 8.09 5.65", "Al 2.12 10.52 6.13", "Al 2.12 2.05 6.66", "Al 0.71 4.44 7.18", "Al 2.12 6.80 7.75", "Al 3.53 9.21 8.21", "Al 0.71 0.76 8.73", "Al 2.12 3.18 9.24", "Al 3.53 5.52 9.85", "Al 2.12 7.93 10.32", "Al 3.53 10.26 10.78", "Al 0.71 1.92 11.27", "Al 2.12 4.23 12.01", "Al 3.53 6.72 12.39", "Al 2.12 9.02 13.12", "Al 2.12 0.59 13.17", "Al 0.71 4.94 14.38", "Al 2.12 2.62 14.90", "Al 0.71 0.15 15.45", "Al 3.53 8.57 15.66", "Al 2.12 6.26 16.37", "Al 0.71 3.86 16.97", "Al 2.12 1.47 17.48", "Al 2.12 9.87 17.93", "Al 3.53 7.53 18.45", "Al 2.12 5.15 19.00", "Al 0.71 2.75 19.54", "Al 2.12 0.33 20.02", "Al 2.12 8.80 20.55", "Al 3.53 6.41 21.07", "Al 2.12 4.05 21.64", "Al 0.71 1.64 22.09", "Al 3.53 10.09 22.62", "Al 2.12 7.67 23.13", "Al 0.71 5.33 23.74", "Al 2.12 2.92 24.20", "Al 0.71 0.59 24.67", "Al 3.53 8.93 25.15", "Al 2.12 6.62 25.90", "Al 0.71 4.13 26.28", "Al 2.12 1.83 27.01", "Al 2.12 10.26 27.06"]}, "run_times": ["search for the boundary's low forms, on the learned potential NEP89 (in LAMMPS) and the learned potential PET-MAD, 2 runs: 287 to 291 s each on 16 vCPUs (AMD EPYC).", "r²SCAN relaxation of the bulk, in our DFT code (1 atoms): 8 s on 16 vCPUs (AMD EPYC).", "r²SCAN relaxation of one form of the boundary, with single points of it and of the perfect crystal, in our DFT code, 6 runs (52 to 102 atoms): 79 to 190 s each on 16 vCPUs (AMD EPYC, Intel Xeon).", "r²SCAN single points of the bicrystal and the perfect crystal, in our DFT code, 2 runs (27 atoms): 175 to 701 s each on 16 vCPUs (AMD EPYC, Intel Xeon).", "search for the weakest cut, on the learned potential PET-MAD (52 atoms): 41 s on 16 vCPUs (AMD EPYC).", "r²SCAN relaxation and single point of the cleaved cell, in our DFT code (52 atoms): 437 s on 16 vCPUs (Intel Xeon).", "PBEsol relaxation of the bulk, in our DFT code (1 atoms): 8 s on 16 vCPUs (AMD EPYC).", "PBEsol single points of the bicrystal and the perfect crystal, in our DFT code (27 atoms): 132 s on 16 vCPUs (AMD EPYC).", "PBEsol single point of the cleaved cell, in our DFT code (52 atoms): 262 s on 16 vCPUs (Intel Xeon).", "RPBE relaxation of the bulk, in our DFT code (1 atoms): 9 s on 16 vCPUs (AMD EPYC).", "RPBE single points of the bicrystal and the perfect crystal, in our DFT code (27 atoms): 868 s on 16 vCPUs (Intel Xeon).", "RPBE single point of the cleaved cell, in our DFT code (52 atoms): 80 s on 16 vCPUs (AMD EPYC).", "r²SCAN single points of the bicrystal and the perfect crystal, in our DFT code (102 atoms): 336 s on 32 vCPUs (Intel Xeon)."]}